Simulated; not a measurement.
{"formula": "FeCoPt2", "space_group": "I4/mmm", "property": "plasma frequency and Fermi velocity", "method": {"name": "r²SCAN", "program": "The DFT code and BoltzTraP2 26.3.1", "known_error": "In our tests on 28 metals, its plasma frequencies missed the measured ones by 13% in the median and were mostly too high, most of all in the magnets Fe and FeSn, at 1.7 and 2.6 times the measured."}, "notes": ["BoltzTraP2 interpolated the bands from 851 irreducible k-points. The sums over the Fermi surface are at 300 K, without spin–orbit coupling. The plasma frequency is Drude's, unscreened. All electrons are taken to have one mean free path λ, which isn't calculated. Correlations that make electrons heavier are left out.", "These are the figures of the magnetic order that is given, and can change much with that order.", "The remaining notes are on the crystal's structure and ground state.", "r²SCAN can give a metal moments that are too large, or that the real one lacks, and can choose the wrong order."], "values": {"plasma_frequency_eV": 6.25, "rms_fermi_velocity_1e5_m_per_s": 6.82, "resistivity_times_mean_free_path_1e-16_ohm_m2": 10.5, "lowest_plasma_frequency_eV": 6.13, "highest_plasma_frequency_eV": 6.3, "resistivity_times_mean_free_path_along_best_axis_1e-16_ohm_m2": 10.3, "resistivity_times_mean_free_path_along_worst_axis_1e-16_ohm_m2": 10.7, "spin_polarisation_of_current_percent": 56}, "structure": {"cell": {"a": 3.83, "c": 7.447}, "sites": [["Fe", "2a", 0, 0, 0], ["Co", "2b", 0, 0, 0.5], ["Pt", "4d", 0, 0.5, 0.25]], "relaxed_in": "r²SCAN", "starting_structure": "a calculated one from the Alexandria database"}, "ground_state": {"method": "r²SCAN", "program": "dft", "energy_above_hull_meV_per_atom": 0, "magnetic_order": "ferromagnetic"}, "notes_on_the_results": {"notes": ["The plasma frequency is 6.30 eV in the ab plane and 6.13 along c, with a root mean square of 6.25.", "The resistivity times λ is 10.7 × 10⁻¹⁶ Ω m² in the ab plane and 10.3 along c, with a harmonic mean of 10.5.", "The mean plasma frequency is 5.51 eV for the majority spin and 2.94 eV for the minority spin, which add in squares. In these sums the two spins have 0.14 and 0.29 states per eV and atom, with root-mean-square velocities of 10.5 and 3.91 × 10⁵ m/s. With one relaxation time, the current's spin polarisation is 56%, in favour of the majority spin."]}, "run_times": {"this_property": ["r²SCAN single point with band energies, 6 runs (4 atoms, 3,888 k-points, spin-polarised): from 8 s (bands at 426 k-points) to 13 s (bands at 320 k-points) on 16 vCPUs (AMD EPYC), summing to 65 s.", "BoltzTraP2, band interpolation and Boltzmann transport, 3 runs (4 atoms, 8 bands): from 12 s (301 irreducible k-points) to 19 s (851 irreducible k-points) on 4 vCPUs (AMD EPYC), summing to 46 s.", "Together these used 20 vCPU-minutes."]}}